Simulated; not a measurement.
{"formula": "YNiSb", "space_group": "F-43m", "property": "Bader charges", "method": {"name": "r²SCAN, with Bader's analysis of the density", "program": "our DFT code", "known_error": "In our tests on over 100 crystals, our DFT code's and VASP's mean charges of an element differed by 0.01 e in the median, and by about 0.3 e at most, in perchlorates, where our DFT code's match a calculation with all the electrons."}, "notes": ["A Bader charge is not an oxidation state: in a salt it's usually smaller, and in an alloy it also counts how the atoms share the space.", "Our own script averages the atoms' charges, and gives any maximum of the density on a bond between two like atoms of a non-metal or metalloid to those atoms.", "The values leave out spin–orbit coupling."], "caution": "The crystal's structure or ground state is in some doubt; see the notes after the results.", "values": {"mean_charges_e": {"Y": 1.63, "Ni": -0.76, "Sb": -0.87}, "mean_basin_volumes_Å3": {"Y": 15.4, "Ni": 17.1, "Sb": 30.9}}, "structure": {"cell": {"a": 6.33}, "sites": [["Y", "4a", 0, 0, 0], ["Ni", "4c", 0.25, 0.25, 0.25], ["Sb", "4b", 0.5, 0.5, 0.5]], "relaxed_in": "r²SCAN", "starting_structure": "a measured one from the Crystallography Open Database"}, "ground_state": {"method": "r²SCAN", "program": "our DFT code", "energy_above_hull_meV_per_atom": 0, "magnetic_order": "none"}, "notes_on_the_results": {"notes": ["The remaining notes are on the crystal's structure and ground state.", "Without spin–orbit coupling, a narrow gap in r²SCAN of a compound of Sb, Te, Hg or Tl can be too wide as well as too narrow."]}, "run_times": {"this_property": ["Our DFT code, r²SCAN single point with Bader charges (3 atoms, 9×9×9 k-mesh): 5 s on 4 vCPUs (Intel Xeon)."]}}